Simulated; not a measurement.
{"formula": "LaAuO", "space_group": "P4/nmm", "property": "point defect", "of": {"defect": "C on O's site"}, "method": {"name": "r²SCAN supercell at one k-point, searched from several starting structures in PBEsol, corrected for its size, and set against HSE06's band edges", "program": "VASP 6.6.1, with our DFT code for the band edges and the permittivity, and pydefect 0.10.1 for the correction", "known_error": "Twenty-four acceptors' levels were 0.26 eV from measured ones on average, and mostly too deep; formation energies were 0.5 eV off for Schottky and Frenkel pairs, nearly all in halides, and a like calculation of neutral oxygen vacancies was 0.8 eV off."}, "notes": ["Charges from +4 to −2 were calculated, in a supercell of 48 atoms whose images lie 11.1 Å apart. There, at one mean-value k-point, away from Γ, VASP relaxed 20 defect structures with PBEsol, and then, with r²SCAN, the best at each charge that the defect held. A relaxation stops, often at its first step in the second functional, once it is predicted to gain under 4 meV more in the first or 8 meV in the second, and that gain is counted. One that runs out of steps may have up to 50 meV left. The size correction (after Kumagai and Oba) uses a static permittivity of 19 to 27 by axis.", "Each charge's spin was chosen at a k-point that splits degenerate levels, and in PBEsol unless another came close there, so a higher one may be the true one. Only the nearest neighbours are listed, so longer bonds may be left out."], "caution": "Some of these results are doubtful; see the notes after them.", "values": {"stable_charges": null, "transition_levels": null, "formation_energy_with_fermi_level_at_valence_band_top_eV": null, "formation_energy_with_fermi_level_in_mid_gap_eV": null}, "structure": {"origin_choice": 2, "cell": {"a": 4.05, "c": 7.562}, "sites": [["La", "2c", 0.25, 0.25, 0.1633], ["Au", "2c", 0.25, 0.25, 0.587], ["O", "2a", 0.75, 0.25, 0]], "relaxed_in": "r²SCAN", "starting_structure": "a calculated one, made by putting other elements into a structure from the Materials Project or the Crystallography Open Database and relaxing it with the learned potential PET-OMat"}, "ground_state": {"method": "r²SCAN", "program": "our DFT code", "energy_above_hull_meV_per_atom": 0, "magnetic_order": "none"}, "notes_on_the_results": {"notes": ["The band edges are HSE06's, by our DFT code, 0.4 eV apart. Aligned by the mean electrostatic potential, HSE06's valence-band top lies 0.01 eV below r²SCAN's, and its conduction-band bottom 0.12 eV below r²SCAN's, whose gap is 0.49 eV with the supercell's settings. These values leave out spin–orbit coupling, which narrows the ground state's gap by 0.04 eV. Unless it is said below, a deep level stays put while those edges move, so its depth changes by that edge's shift.", "The defect's levels aren't settled, since at a charge of +4, +3 and +2 the whole cell rearranged. Started from the same rearrangement, the perfect supercell falls by 0.42 eV in PBEsol, so at the search's rough settings the crystal itself isn't stable.", "The study goes on without counting those runs of the defect, so none of the numbers below is settled. That leaves no calculated state at a charge of +4, though one there may be stable. It may lie far lower, so any formation energy below may be far too high, and any charge beyond those that were calculated is a guess. As the Fermi level rises through the gap, the defect's charge goes from +2 to +1, then 0. (+2/+1) lies 0.04 eV above the valence-band top and 0.34 eV below the conduction-band bottom: its electron traps itself on and around one C (one with 1 O neighbour). That comes from the closed shell's own orbital, counted from the band edge, which avoids the self-interaction that spreads such a carrier. This level moves with that edge, so HSE06's shift is no part of its depth. In our tests an electron that spreads this far over its neighbours came out up to 1 eV deeper than in HSE06, where that charge often wasn't stable. (+1/0) isn't settled: at a charge of 0, a further electron may well be held like the one before it, but this method can't show by how much. It isn't known whether the defect can turn negative.", "At a charge of +2, it has 3 O at 1.30 to 2.98 Å and 2 La at 2.52 Å, where O had 4 La at 2.37 Å and 4 O at 2.86 Å (of which 2 La are now 2.91 to 2.95 Å away and 1 O is now 3.63 Å away), and lies 0.8 Å off the site, and one O atom has moved 0.7 Å towards the defect's site. At a charge of +1 the defect has the trapped electron. 36% of its orbital is on one C, with 20% on one O and 15% in all on two La nearby. The C's bond to O, of 1.30 Å, lengthens by 0.05 Å.", "Formation energy, not settled: 3.23 eV with the Fermi level in mid-gap (3.00 eV at the valence-band top and 3.41 eV or less at the conduction-band bottom), under the conditions of growth that favour the defect most, with chemical potentials, counted from the elements at 0 K, of 0.00 eV for C and −5.14 eV for O, in equilibrium with elemental C, solid La₂O₃ from the Materials Project and solid LaAu₂ from the Materials Project.", "At a charge of +4, +3 and +2 at least one starting structure didn't settle, or rearranged the whole cell, and is left out. The spin isn't settled, since with two unpaired electrons the charge of +2 lies only about 0.10 eV higher than with none. Much of the conduction-band bottom lies on La, whose 4f levels r²SCAN misplaces, so the defect's levels are less sure than usual.", "These further numbers aren't settled. States at a charge of +4, +3 and +2 aren't counted, since the whole cell rearranged. If they are counted, then by r²SCAN's own states, at +4, +3, +2, +1, 0, −1 and −2, without the trapped one, (+4/+2) lies 0.09 eV below the conduction-band bottom, (+1/0) lies 0.43 eV inside the conduction band and the uncounted state at a charge of +3 misses being stable by 0.35 eV. A carrier in a wide orbital is counted from its band edge there, and moves with it from r²SCAN to HSE06. The energy of so spread a hole depends on the cell. At its one k-point, the perfect crystal's highest filled level lies 0.10 eV below the valence-band top. A rearranged cell's energy may include the 0.42 eV that the perfect supercell gains too. The formation energy in mid-gap is then 2.61 eV, under the conditions of growth that favour the defect most.", "The remaining notes are on the crystal's structure and ground state.", "In r²SCAN, a gap as narrow as this crystal's is often half the real one, or less."]}, "run_times": {"this_property": ["Our DFT code, r²SCAN single point (6 atoms, 64 k-points): 5 s on 4 vCPUs (Intel Xeon 6975P-C).", "Our DFT code, HSE06 single point with band energies (6 atoms, 128 k-points, bands at 3 k-points): 47 s on 16 vCPUs (AMD EPYC).", "Our DFT code, r²SCAN single point with band energies (6 atoms, 144 k-points, bands at 4 k-points): 7 s on 4 vCPUs (AMD EPYC).", "Our DFT code, r²SCAN DFPT Γ-point phonons, permittivity and Born charges with their ground state (6 atoms, 192 k-points, 1,183-point k-mesh for the density and further k-points of its own for the field's response): 78 s on 4 vCPUs (Intel Xeon 6975P-C).", "pydefect, finite-size charge corrections, 32 runs: 2 to 3 s each on 4 vCPUs, summing to 66 s.", "Its runs, timed or not, include those on the perfect crystal, and any on an element, but not those behind its hull of competing phases."]}}